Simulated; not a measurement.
{"formula": "Ta4Nb2Ge3C3", "space_group": "C2/c", "property": "orbital make-up of the electronic states", "method": {"name": "r²SCAN, with Löwdin's projections of the states", "program": "our DFT code", "known_error": "In our tests on 61 crystals, our DFT code and VASP agreed within 0.05 eV on a centre and 1 point on a share nine times in ten, but another choice of orbitals often changes a share by 10 to 60% of itself, and typically moves a centre by 0.1 eV, or by 0.3 for an early metal's d and 0.7 for a metal's p."}, "notes": ["Our DFT code projects the states on free atoms' orbitals, made orthogonal by Löwdin's method, and our own script averages over energy, so counts and shares are approximate.", "A shell's centre is the mean energy of the middle 80% of its filled states, over all its element's atoms, and its marks are the means around their 10% and 90% points. Its count includes its share of the bonds, so a formally empty shell has one too.", "Energies are from the Fermi level, and states are counted down to −17 eV. A shell may have gaps between its marks, so its centre is a mean and needn't be a level. Weight in a distant band can pull a mark far out, and the centre too.", "Densities of states are of both spins, and are converged to about 5%, except beside narrow peaks and in dips. Those at the Fermi level are averaged over about 0.1 eV, so beside a steep edge they take in its tail.", "The rest of the states lies in shells that aren't named, such as most elements' outer s, or in no orbital, as between the atoms. Most metals' empty p shells aren't projected on, so their neighbours' counts and shares take in part of that weight.", "These states are calculated without spin–orbit coupling, which would split Ta 5d."], "structure": {"cell": {"a": 9.774, "b": 5.642, "c": 12.796, "beta": 104.75}, "sites": [["Ta", "8f", 0.1143, 0.0857, 0.0929], ["Ta", "8f", 0.2202, 0.0823, 0.4071], ["Nb", "8f", 0.0507, 0.4177, 0.9056], ["Ge", "4e", 0, 0.9185, 0.25], ["Ge", "8f", 0.1677, 0.4157, 0.2504], ["C", "4c", 0.25, 0.25, 0], ["C", "8f", 0.0848, 0.2457, 0.5]], "relaxed_in": "r²SCAN", "starting_structure": "a calculated one from the Open Quantum Materials Database"}, "values": {"filled_shells": {"Ta 5d": {"electrons_per_atom": 3.9, "centre_eV": -3.72, "lower_mark_eV": null, "upper_mark_eV": -0.8}, "Nb 4d": {"electrons_per_atom": 4.2, "centre_eV": -3.47, "lower_mark_eV": null, "upper_mark_eV": -0.7}, "Ge 4s": {"electrons_per_atom": 1.4, "centre_eV": -9.21, "lower_mark_eV": -10.9, "upper_mark_eV": -5.4}, "Ge 4p": {"electrons_per_atom": 2.8, "centre_eV": -3.44, "lower_mark_eV": -7.0, "upper_mark_eV": -1.0}, "C 2p": {"electrons_per_atom": 3.2, "centre_eV": -5.02, "lower_mark_eV": -6.6, "upper_mark_eV": -3.3}}, "states_at_the_fermi_level_per_eV_per_atom": 0.31, "mean_states_per_eV_per_atom_in_ranges_from_the_fermi_level": {"−1.5 to 0 eV": 0.38, "−0.3 to 0 eV": 0.28, "0 to 0.3 eV": 0.33, "0 to 1.5 eV": 0.39}, "shares_at_the_fermi_level_percent": {"Ta 5d": 43, "Nb 4d": 27, "Ge 4p": 19, "C 2p": 7, "Ge 4s": 2, "the rest": 3}, "states_at_the_fermi_level_per_eV_per_atom_of_its_element": {"Ta 5d": 0.4, "Nb 4d": 0.5, "Ge 4s": 0.026, "Ge 4p": 0.24, "C 2p": 0.09}}, "ground_state": {"method": "r²SCAN", "program": "our DFT code", "energy_above_hull_meV_per_atom": 22, "magnetic_order": "none"}, "notes_on_the_results": {"notes": ["Part of Ta 5d lies far down, among the s bands, which pull its lower mark down to −9.0 eV, so that isn't given as a value.", "Part of Nb 4d lies far down, among the s bands, which pull its lower mark down to −8.5 eV, so that isn't given as a value.", "Within 1.5 eV of the Fermi level the density of states, per eV and atom and averaged over about 0.1 eV, is highest (0.58) at −0.75 eV. It stays above half of that from −1.33 to −0.28 eV. Within 1.5 eV of the Fermi level it is lowest (0.25) at −1.45 eV."]}, "run_times": {"this_property": ["Our DFT code, r²SCAN single point with density of states (24 atoms, 192 k-points, 1,176-point k-mesh for the density of states): 1.7 min on 16 vCPUs (AMD EPYC)."]}}